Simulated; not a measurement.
{"formula": "V6FeIn", "space_group": "Pm-3", "property": "electric field gradients and quadrupole couplings", "method": {"name": "r²SCAN", "program": "dft", "known_error": "In our tests on 74 crystals, none a known magnet or with a U, 83 quadrupole couplings lay typically 10% from the measured ones, but small ones can be far off, and in four salts with nearly degenerate d orbitals Fe's Mössbauer splittings were mostly 1.6 to 3 times too large."}, "notes": ["The gradients are for atoms at rest. Vzz is the tensor's principal value of largest size. A coupling is the size of eQVzz/h, for the isotope's tabulated quadrupole moment Q (Stone, IAEA, INDC(NDS)-0833, 2021).", "Spin–orbit coupling is left out, which can move the gradients at and beside In. In our tests it moved some heavy elements' by next to nothing, and Bi's in Bi₂Se₃ by over half.", "The gradients are those of the magnetic state, whose order, uneven filling of the orbitals or slight distortion can give a site a gradient or an asymmetry that the structure's symmetry forbids. Where it makes a site's atoms differ, the largest is given. An NQR line leaves out the hyperfine field of that order, which would split it.", "The remaining notes are on the crystal's structure and ground state.", "r²SCAN puts the magnetic metals Cr, Fe and Co too low in energy beside many of their compounds, so one that has been made can seem unstable, most of all where that element is among its competing phases.", "r²SCAN can give a metal moments that are too large, or that the real one lacks, and can choose the wrong order."], "caution": "Some of these results are doubtful; see the notes after them.", "structure": {"cell": {"a": 4.808}, "sites": [["V", "6f", 0.2345, 0, 0.5], ["Fe", "1a", 0, 0, 0], ["In", "1b", 0.5, 0.5, 0.5]], "relaxed_in": "r²SCAN", "starting_structure": "a guess, made by putting other elements into a known structure and scaling its cell"}, "values": {"sites": {"V": {"Vzz_1e21_V_per_m2": 2.95, "asymmetry": 0.93, "Vzz_axis": "along ⟨100⟩ (towards a neighbouring V)", "isotope": "51V", "quadrupole_coupling_size_MHz": 3.7, "highest_NQR_line_MHz": 0.719}, "Fe": {"Vzz_1e21_V_per_m2": 0.0}, "In": {"Vzz_1e21_V_per_m2": 0.0}}}, "ground_state": {"method": "r²SCAN", "program": "dft", "energy_above_hull_meV_per_atom": 109, "magnetic_order": "ferrimagnetic"}, "notes_on_the_results": {"notes": ["By Löwdin's projections, V's d orbitals hold 4.03 electrons, and dxy + dx²−y² − (dxz + dyz)/2 − dz² is −0.25, with z along the axis of Vzz. These counts move charge from anions to cations, so they compare only between sites with like neighbours, and to about 0.03 electron. A positive imbalance makes Vzz more positive, but uneven p orbitals, which aren't counted, often outweigh it.", "Where the asymmetry is near 1, Vzz's sign and axis say little."]}, "run_times": {"this_property": ["r²SCAN single point with electric field gradients, 2 runs (8 atoms, spin-polarised): 31 s (13×13×13 k-mesh) and 38 s (3,456 k-points) on 16 vCPUs (AMD EPYC).", "r²SCAN single point (8 atoms, 864 k-points, spin-polarised): 51 s on 4 vCPUs (AMD EPYC).", "Together these used 22 vCPU-minutes."]}}